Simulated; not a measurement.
{"formula": "Sr2Pt3InAl4", "space_group": "P-4m2", "property": "plasma frequency and Fermi velocity", "method": {"name": "r²SCAN", "program": "The DFT code and BoltzTraP2 26.3.1", "known_error": "In our tests on 28 metals, its plasma frequencies missed the measured ones by 13% in the median and were mostly too high, most of all in the magnets Fe and FeSn, at 1.7 and 2.6 times the measured."}, "notes": ["BoltzTraP2 interpolated the bands from 4301 irreducible k-points. The sums over the Fermi surface are at 300 K, without spin–orbit coupling. The plasma frequency is Drude's, unscreened. All electrons are taken to have one mean free path λ, which isn't calculated. Correlations that make electrons heavier are left out."], "values": {"plasma_frequency_eV": 4.78, "rms_fermi_velocity_1e5_m_per_s": 5.97, "resistivity_times_mean_free_path_1e-16_ohm_m2": 13.2, "lowest_plasma_frequency_eV": 2.95, "highest_plasma_frequency_eV": 5.46, "resistivity_times_mean_free_path_along_best_axis_1e-16_ohm_m2": 10.0, "resistivity_times_mean_free_path_along_worst_axis_1e-16_ohm_m2": 35.5}, "structure": {"cell": {"a": 4.37, "c": 10.815}, "sites": [["Sr", "2g", 0, 0.5, 0.2554], ["Pt", "1a", 0, 0, 0], ["Pt", "2g", 0, 0.5, 0.6215], ["In", "1b", 0.5, 0.5, 0], ["Al", "1c", 0.5, 0.5, 0.5], ["Al", "1d", 0, 0, 0.5], ["Al", "2g", 0, 0.5, 0.8558]], "relaxed_in": "r²SCAN", "starting_structure": "a calculated one from the Alexandria database"}, "ground_state": {"method": "r²SCAN", "program": "dft", "energy_above_hull_meV_per_atom": 93, "magnetic_order": "none"}, "notes_on_the_results": {"notes": ["The plasma frequency is 5.46 eV in the ab plane and 2.95 along c, with a root mean square of 4.78. On their own k-mesh, these sums have 0.51 states per eV and atom at the Fermi level.", "The resistivity times λ is 10.0 × 10⁻¹⁶ Ω m² in the ab plane and 35.5 along c, with a harmonic mean of 13.2."]}, "run_times": {"this_property": ["r²SCAN single point with band energies (10 atoms, 256 k-points, bands at 50 k-points): 48 s on 4 vCPUs (Intel Xeon).", "r²SCAN single point with band energies, 13 runs (10 atoms, 256 k-points): from 14 s (bands at 320 k-points) to 67 s (bands at 1,433 k-points) on 16 vCPUs, summing to 7.5 min.", "BoltzTraP2, band interpolation and Boltzmann transport, 5 runs (10 atoms, 8 bands): from 5 s (50 irreducible k-points) to 24 s (1,632 irreducible k-points) on 4 vCPUs (AMD EPYC), summing to 48 s.", "BoltzTraP2, band interpolation and Boltzmann transport (10 atoms, 8 bands, 4,301 irreducible k-points): 78 s on 32 vCPUs (Intel Xeon).", "Together these used 2.8 vCPU-hours."]}}